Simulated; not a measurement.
{"series": "Competing phases: rutile TiO₂ with n times 1 Ba for Ti and 2 interstitial H, in the lowest arrangement found, stress-free", "what_changes": "the share", "about": "These values are gathered from the members' own records, and the series may have further members that aren't given here. A pair of members is compared in the methods that have both. The methods disagree on it if two put it in opposite orders, each by more than any stated margin, and it's otherwise too close to tell if one is within that margin. Signs are counted likewise. A percentage is null where the mean size is within the margin. Agreement between methods doesn't show that they're right.", "quantities": [{"quantity": "the anatase phase's energy over the rutile one's, in meV per formula unit", "methods_and_checks": [{"for": ["n = 0"], "about": "DFT in VASP at 0 K, in small ordered cells, from structures that the learned potential PET-MAD proposed. Each functional has its own relaxations, but for HSE06, which is on the r²SCAN+rVV10 structures. Of the checks against measurements that bear on such cells, r²SCAN+rVV10 passed none and missed 1, as the members' records say. Every method here puts undoped anatase, brookite and α-PbO₂-type TiO₂ below rutile, though all three are measured to lie above it."}, {"for": ["n = 1 in 16 formula units, Ti₁₅BaH₂O₃₂", "n = 1 in 8 formula units, Ti₇BaH₂O₁₆"], "about": "DFT in VASP at 0 K, in small ordered cells, from structures that the learned potential PET-MAD proposed. Each functional has its own relaxations, but for HSE06, which is on the r²SCAN+rVV10 structures. Of the checks against measurements that bear on such cells, r²SCAN+rVV10 passed none and missed 1, as the members' records say. A doped cell is one arrangement in one shape of cell, either of which can decide the sign of a change. Every method here puts undoped anatase, brookite and α-PbO₂-type TiO₂ below rutile, though all three are measured to lie above it."}], "members": [{"member": "n = 0", "r²SCAN+rVV10": -4.3, "PBEsol": -62.8, "LDA": -34.6, "HSE06": -91.3}, {"member": "n = 1 in 16 formula units, Ti₁₅BaH₂O₃₂", "note": "The rutile cell ends in another form in PBEsol than in r²SCAN+rVV10 and the LDA, so their values are for different structures, in which some distances differ by about 1.3 Å or more, even at one volume. The rutile cell is partly rebuilt, since in r²SCAN+rVV10 and the LDA its framework has 2 bonds that the ideal phase lacks. The rutile cell is partly rebuilt, since in PBEsol its framework has 1 bond that the ideal phase lacks. HSE06's energy for the rutile cell isn't for the form that r²SCAN+rVV10 kept, but for another of that functional's relaxed forms, which HSE06 puts 6 meV per formula unit lower.", "r²SCAN+rVV10": -62.8, "PBEsol": -105.5, "LDA": -80.7, "HSE06": -142.5}, {"member": "n = 1 in 8 formula units, Ti₇BaH₂O₁₆", "note": "The rutile cell is partly rebuilt, since its framework has 3 bonds that the ideal phase lacks. The anatase cell ends in a different form in each functional, so their values are for different structures, in which some distances differ by about 2.0 Å or more, even at one volume.", "r²SCAN+rVV10": -93.4, "PBEsol": -106.5, "LDA": -117.5, "HSE06": -120.7}], "agreement": {"margin": 1.5, "all methods": {"on_each_member's_sign": {"agree": 3, "disagree": 0}, "on_each_pair's_order": {"agree": 2, "disagree": 1}}, "PBEsol against r²SCAN+rVV10": {"on_each_member's_sign": {"agree": 3, "disagree": 0}, "on_each_pair's_order": {"agree": 2, "disagree": 0, "too_close_to_tell": 1}, "mean_difference": -38.1, "mean_absolute_difference_as_percent_of_the_mean_size": 71.2, "mean_absolute_difference_in_changes_between_members_as_percent_of_their_mean_size": 51.0}, "LDA against r²SCAN+rVV10": {"on_each_member's_sign": {"agree": 3, "disagree": 0}, "on_each_pair's_order": {"agree": 3, "disagree": 0}, "mean_difference": -24.1, "mean_absolute_difference_as_percent_of_the_mean_size": 45.0, "mean_absolute_difference_in_changes_between_members_as_percent_of_their_mean_size": 13.9}, "HSE06 against r²SCAN+rVV10": {"on_each_member's_sign": {"agree": 3, "disagree": 0}, "on_each_pair's_order": {"agree": 2, "disagree": 1}, "mean_difference": -64.7, "mean_absolute_difference_as_percent_of_the_mean_size": 120.9, "mean_absolute_difference_in_changes_between_members_as_percent_of_their_mean_size": 67.0}}}]}